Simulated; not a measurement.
{"guest": "F", "face": "Ni(100)", "about": "F in place of Ni, from the face inwards. That bears on whether it gathers at the face of a growing film of Ni, or is buried in it.", "method": "Plane-wave PAW DFT in VASP 6.6.1, with its usual datasets at 450 eV. rev-vdW-DF2 made the structures, from the proposals of the learned potential PET-MAD. RPBE, BEEF-vdW and r²SCAN+rVV10 are single points on those, with all lengths scaled to each one's own lattice. The face is an ideal one, in a small cell with no other defect, and energies are electronic unless they say otherwise. The slab is Ni63, 10.4 Å thick with its lowest 18 atoms held, in a cell of 0.55 nm² by 24 Å. Its k-mesh is 3×3 for structures and 5×5 for energies, which are extrapolated from a Gaussian smearing of 0.2 eV, and have a dipole correction. The slab is a ferromagnet in every run, and rev-vdW-DF2's nonlocal term has its form for spin. Against rev-vdW-DF2's, lengths are +1.8% in RPBE, +1.2% in BEEF-vdW, -0.6% in r²SCAN+rVV10. The guest is counted from HF less ½ H2, in the gas, and the atom that it replaces from ferromagnetic solid Ni.", "search": "One Ni atom was replaced in each of 4 of its planes. At each site, PET-MAD relaxed 32 starts up to 1.5 Å off the site, and DFT the lowest one or two that stayed within 2.4 Å of it and left the other atoms on theirs. Any structure in which whole planes of the film had slid was set aside, even if lower, since these values are for the unfaulted film. The guest may be lower between the atoms, on top of the face, or where a neighbour has filled the site, none of which is sought here, and nor is any barrier.", "known_errors": ["Our check against measurements, mostly quoted ones, had only lone atoms in pure metals, with no halogen and only two on a lattice site. It added the interstitials' zero-point energies. For the deepest H's energy against the enthalpy of solution in the bulk, in 14 cases (H), rev-vdW-DF2 was off by a mean 0.11 eV (24% of their mean size), and by 21% in the changes between them, which met our mark. The first figure is 42% in RPBE, 52% in BEEF-vdW and 23% in r²SCAN+rVV10. For the face's state against the deepest, beside the enthalpy of segregation, in 15 cases (C, S, Si and H), rev-vdW-DF2 was off by a mean 0.29 eV (23% of their mean size), and by 56% in the changes between them, which missed our mark. The first figure is 25% in RPBE, 25% in BEEF-vdW and 30% in r²SCAN+rVV10. Those on a lattice site were off by 0.70 eV (50%) and 0.75 eV (79%), against measurements that we had marked beforehand as weak.", "In random samples, the differences between a case's states and tops moved by a mean 0.01 eV (1% of their mean size) and at most 0.10 eV, in 174 cases, with two more k-points each way in rev-vdW-DF2. Lone atoms' formation energies then moved by a mean 0.01 eV (1% of their mean size) and at most 0.14 eV, in 171 cases. The Bader charges' grid wasn't tested.", "Our DFT code, a second code with its own datasets, differed on the energies between states and tops by a mean 0.02 eV (1% of their mean size) and at most 0.14 eV, in 122 cases, and in r²SCAN+rVV10 by a mean 0.02 eV (1% of their mean size) and at most 0.15 eV, in 122 cases. It didn't repeat the formation energies.", "On lattice sites, a larger slab moved those differences in rev-vdW-DF2 by a mean 0.11 eV (13% of their mean size) and at most 0.53 eV, in 18 cases, and the formation energies by a mean 0.09 eV (5% of their mean size) and at most 0.59 eV, in 20 cases.", "Between the atoms, a larger slab moved those differences in rev-vdW-DF2 by a mean 0.08 eV (4% of their mean size) and at most 0.37 eV, in 9 cases, and the formation energies by a mean 0.05 eV (4% of their mean size) and at most 0.20 eV, in 9 cases.", "With three times the starts, on the same potential, 1 of 119 states and 1 of 15 tops were new or over 0.05 eV lower."], "sites": [{"site_under_the_outermost_atoms_Å": 0.0, "the_guest_lies": "beside or over the vacancy, rather than in it", "formation_energy_eV": {"rev-vdW-DF2": -0.09, "RPBE": 0.1, "BEEF-vdW": -0.12, "r²SCAN+rVV10": -0.61, "range": "0.71 eV, 309% of their mean size", "signs": "differ"}, "energy_over_that_at_5.2_Å_eV": {"rev-vdW-DF2": -3.06, "RPBE": -3.11, "BEEF-vdW": -2.99, "r²SCAN+rVV10": -3.57, "range": "0.58 eV, 18% of their mean size", "signs": "agree"}, "in_rev-vdW-DF2": {"move_off_the_site_Å": 2.27, "height_over_the_clean_face's_outermost_atoms_Å": 1.2, "nearest_neighbours_Å": {"Ni": [2.02, 2.08, 2.09]}, "bader_charge_e": -0.67, "largest_move_of_a_film_atom_Å": 0.08, "change_of_the_cell's_moment_μB": -0.4, "it_and_its_neighbours_Å": "F 0.00 0.00 1.20; Ni -1.16 1.16 0.02; Ni -1.05 -1.36 0.03; Ni 1.37 1.06 0.03"}}, {"site_under_the_outermost_atoms_Å": 1.7, "the_guest_lies": "in the site", "formation_energy_eV": {"rev-vdW-DF2": 3.02, "RPBE": 3.28, "BEEF-vdW": 2.92, "r²SCAN+rVV10": 2.86, "range": "0.42 eV, 14% of their mean size", "signs": "agree"}, "energy_over_that_at_5.2_Å_eV": {"rev-vdW-DF2": 0.05, "RPBE": 0.06, "BEEF-vdW": 0.04, "r²SCAN+rVV10": -0.1, "range": "0.16 eV, of values near zero", "signs": "differ"}, "in_rev-vdW-DF2": {"move_off_the_site_Å": 0.53, "height_over_the_clean_face's_outermost_atoms_Å": -2.22, "nearest_neighbours_Å": {"Ni": [2.17, 2.18, 2.19, 2.2, 2.54, 2.55, 2.57, 2.58]}, "bader_charge_e": -0.7, "largest_move_of_a_film_atom_Å": 0.05, "change_of_the_cell's_moment_μB": 0.1, "it_and_its_neighbours_Å": "F 0.00 0.00 -2.22; Ni -1.26 1.25 -3.47; Ni 1.28 1.25 -3.47; Ni -1.26 -1.29 -3.47; Ni 1.28 -1.29 -3.47; Ni 0.01 2.47 -1.64; Ni -2.48 -0.02 -1.64; Ni 2.50 -0.02 -1.65; Ni 0.01 -2.51 -1.65"}}, {"site_under_the_outermost_atoms_Å": 3.4, "the_guest_lies": "in the site", "formation_energy_eV": {"rev-vdW-DF2": 2.98, "RPBE": 3.21, "BEEF-vdW": 2.88, "r²SCAN+rVV10": 2.88, "range": "0.33 eV, 11% of their mean size", "signs": "agree"}, "energy_over_that_at_5.2_Å_eV": {"rev-vdW-DF2": 0.01, "RPBE": 0.0, "BEEF-vdW": 0.01, "r²SCAN+rVV10": -0.08, "range": "0.09 eV, of values near zero", "signs": "too near zero to tell"}, "in_rev-vdW-DF2": {"move_off_the_site_Å": 0.46, "height_over_the_clean_face's_outermost_atoms_Å": -3.2, "nearest_neighbours_Å": {"Ni": [2.15, 2.19, 2.2, 2.52, 2.52, 2.53, 2.55, 2.57, 2.59]}, "bader_charge_e": -0.7, "largest_move_of_a_film_atom_Å": 0.08, "change_of_the_cell's_moment_μB": -0.1, "it_and_its_neighbours_Å": "F 0.00 0.00 -3.20; Ni -2.13 0.01 -3.46; Ni -0.85 -1.26 -1.62; Ni -0.85 1.29 -1.62; Ni -0.85 -1.24 -5.22; Ni 0.40 -2.48 -3.45; Ni -0.85 1.26 -5.22; Ni 0.40 2.50 -3.45; Ni 1.65 -1.23 -1.65; Ni 1.65 1.26 -1.66"}}, {"site_under_the_outermost_atoms_Å": 5.2, "the_guest_lies": "in the site", "formation_energy_eV": {"rev-vdW-DF2": 2.97, "RPBE": 3.21, "BEEF-vdW": 2.87, "r²SCAN+rVV10": 2.96, "range": "0.34 eV, 11% of their mean size", "signs": "agree"}, "in_rev-vdW-DF2": {"move_off_the_site_Å": 0.46, "height_over_the_clean_face's_outermost_atoms_Å": -4.94, "nearest_neighbours_Å": {"Ni": [2.16, 2.17, 2.18, 2.53, 2.53, 2.54, 2.55, 2.55, 2.56]}, "bader_charge_e": -0.7, "largest_move_of_a_film_atom_Å": 0.07, "change_of_the_cell's_moment_μB": -0.1, "it_and_its_neighbours_Å": "F 0.00 0.00 -4.94; Ni -2.15 0.01 -5.21; Ni -0.86 -1.26 -3.39; Ni -0.86 1.29 -3.40; Ni 0.39 -2.48 -5.20; Ni -0.86 -1.24 -6.97; Ni -0.86 1.26 -6.97; Ni 0.39 2.50 -5.20; Ni 1.64 -1.23 -3.42; Ni 1.64 1.26 -3.42"}}], "doubts": ["Some of these results are doubtful; see the notes after them."], "notes_on_the_results": {"doubts": ["The state at 1.7 Å isn't the lowest that was found. A structure with the guest over 2.4 Å from the site lies 2.07 eV lower, in rev-vdW-DF2 on the structures' mesh, and such structures weren't sought for themselves."]}, "run_times": ["a search with the learned potential PET-MAD, 5 runs (63 atoms): 70 to 129 s each on 16 vCPUs (AMD EPYC, Intel Xeon).", "rev-vdW-DF2 single point on a slab in our DFT code, 5 runs (63 atoms): 235 to 540 s each on 16 vCPUs (Intel Xeon).", "r²SCAN+rVV10 single point on a slab in our DFT code, 5 runs (63 atoms): 705 to 1,434 s each on 16 vCPUs (Intel Xeon)."]}